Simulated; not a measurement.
{"formula": "SrSnN2", "space_group": "I-42d", "property": "lattice thermal conductivity", "of": {"temperature_K": 300}, "method": {"name": "harmonic phonons by finite displacements in r²SCAN", "program": "Our DFT code for the forces and phonopy 4.13 for the interpolation, with our own scripts for the force constants and sums", "known_error": "In our tests of r²SCAN, 11 of 136 crystals with a measured structure had an imaginary mode, and in 7 crystals whose lowest mode was at 20i to 73i cm⁻¹, VASP's lay within 9 cm⁻¹ of it."}, "notes": ["Wavevectors q are in the reciprocal axes of the conventional cell.", "The values leave out spin–orbit coupling.", "The remaining notes are on the crystal's structure and ground state.", "The gap in r²SCAN is typically 20 to 30% too narrow, by our tests."], "caution": "Some of these results are doubtful; see the notes after them.", "values": {"conductivity_W_per_m_K": null}, "structure": {"cell": {"a": 5.926, "c": 7.742}, "sites": [["Sr", "4a", 0, 0, 0], ["Sn", "4b", 0, 0, 0.5], ["N", "8d", 0.3167, 0.25, 0.125]], "relaxed_in": "r²SCAN", "starting_structure": "a calculated one from the Alexandria database"}, "ground_state": {"method": "r²SCAN", "program": "our DFT code", "energy_above_hull_meV_per_atom": 0, "magnetic_order": "none"}, "notes_on_the_results": {"notes": ["No conductivity was calculated, since the Boltzmann equation needs every phonon to be real.", "There are imaginary modes at 1 of the 4 wavevectors that were calculated. The lowest calculated mode is 38i cm⁻¹ at the zone-boundary point q = (0, 0, 1). It has 56% of its kinetic energy on Sr, 32% on N and 13% on Sn. N moves furthest. So the crystal would distort at 0 K, unless zero-point motion prevents it. Heat can make such a structure stable, which harmonic phonons can't show."]}, "run_times": {"this_property": ["Our DFT code, r²SCAN single point, 9 runs (8 atoms, 6×6×6 k-mesh): 13 to 25 s each on 4 vCPUs (AMD EPYC), summing to 2.7 min.", "Our DFT code, r²SCAN single point, 22 runs (16 atoms, 108 k-points): 10 to 17 s each on 16 vCPUs (AMD EPYC), summing to 4.6 min.", "Our DFT code, r²SCAN DFPT permittivity and Born charges with their ground state (8 atoms, 5×5×5 k-mesh, further k-points of its own for the field's response): 36 s on 4 vCPUs (AMD EPYC).", "phonopy, phonon spectrum and thermal properties from given force constants (8 atoms): 2 s on 4 vCPUs (AMD EPYC).", "phonopy, phonon density of states from given force constants (8 atoms): 2 s on 4 vCPUs (AMD EPYC).", "Together these used 88 vCPU-minutes."]}}